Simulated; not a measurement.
{"formula": "Fr2NpI6", "space_group": "Fm-3m", "property": "magnetic ordering temperature, exchange couplings and magnons", "method": {"name": "r²SCAN+U (U = 1 eV on Np) fit to collinear orders' energies, with a classical Monte Carlo", "program": "The DFT code and UppASD 6.0.2", "known_error": "Our tests had too few crystals with such spins to give its error."}, "notes": ["The couplings are from the energies of collinear orders, with the relaxed crystal held. 8 runs were made, in cells of up to 36 atoms. The k-meshes have 6 to 18 points.", "The Curie–Weiss temperature is much rougher than an ordering temperature, and can have the wrong sign where couplings compete.", "With the same couplings, quantum spins S would have mean-field and Curie–Weiss temperatures (S + 1)/S times as large as these classical ones.", "With a U the couplings and magnons may still be too strong. Classical spins order too low, which can hide that in the temperature.", "The remaining notes are on the crystal's structure and ground state.", "Nearly all the compounds of Fr from which the hull is built are copies of like elements' compounds, so a missing competing phase is likelier than usual.", "The ground state's moments on neptunium are the spins alone, without the orbital moments that spin–orbit coupling brings. The real moments on neptunium, and their order, may be quite different, or they may vanish.", "With spin–orbit coupling a gap in r²SCAN+U is usually too narrow, so it needn't be nearer the real one than the gap without.", "r²SCAN+U can choose the wrong magnetic order, or give one to a crystal that really has none."], "caution": "Some of these results are doubtful; see the notes after them.", "values": {"neel_temperature_K": null}, "structure": {"cell": {"a": 12.104}, "sites": [["Fr", "8c", 0.25, 0.25, 0.25], ["Np", "4a", 0, 0, 0], ["I", "24e", 0.2482, 0, 0]], "relaxed_in": "r²SCAN+U (U = 1 eV on Np)", "starting_structure": "a guess, made by putting other elements into another crystal's structure, with its cell estimated from like compounds, by learned potentials and a fit to DFT's volumes"}, "ground_state": {"method": "r²SCAN+U", "program": "dft", "energy_above_hull_meV_per_atom": 0, "magnetic_order": "antiferromagnetic"}, "notes_on_the_results": {"notes": ["Because of the f moments of Np, none of the figures below is given as a value.", "They are fitted to E = −Σ J e·e over pairs of unit vectors, so a positive J favours parallel spins. There is 1 coupling, out to 8.6 Å, which takes in those of longer bonds. The fit misses the energies by 0.02 meV per spin, where those energies span 2.1 meV per spin. The spins are Np 3.0 μB, by the orders' net moments. Spin–orbit coupling is left out, and the functional describes the f moments of Np badly, so what follows may be far from the truth.", "The chief couplings in meV, each with the first atom's number of such neighbours and how their spins lie: Np–Np −0.26 (12 at 8.56 Å, 67% opposed).", "All of one atom's couplings add up to: Np +1.03 meV. In such a sum each counts as positive where it favours this order. In the model, parallel spins lie 2.1 meV per spin above this order, with the structure held.", "In the model this order is stable against every small turn, so no spiral, canting or other order lies lower.", "In a classical Monte Carlo (UppASD) it orders at 1.3 K, against 4.0 K in mean field. In two directions or three the order has next to no stiffness against a slow twist, since its couplings are weak there, or cancel. The Monte Carlo's figure then rests on what little holds the order together, and on the shape of the sample that was simulated, so it isn't given as a value. Whether and where the real crystal orders would also depend on quantum fluctuations and on the anisotropy, which is left out. The Curie–Weiss temperature is −12 K for these classical spins.", "Magnons, by UppASD's linear spin-wave theory without anisotropy: their band is 1.4 meV wide, and long waves travel at 1.3 km/s in the fastest direction. The long waves' speed in the slowest direction couldn't be settled. But the long waves depend too much on distant couplings for that to be given as a value.", "The remaining notes are on the crystal's structure and ground state.", "The ground state's band edges weren't searched for again with spin–orbit coupling, so its gap with that may be too wide."]}, "run_times": {"this_property": ["r²SCAN+U single point, 4 runs (18 atoms, spin-polarised): from 4.0 min (18 k-points) to 12 min (16 k-points) on 4 vCPUs (Intel Xeon), summing to 28 min.", "r²SCAN+U single point, 4 runs (36 atoms, spin-polarised): from 77 s (9 k-points) to 4.0 min (6 k-points) on 16 vCPUs (Intel Xeon), summing to 11 min.", "UppASD, classical Heisenberg Monte Carlo temperature scan with the model's ground state and spin waves (2 spins and 12 couplings per cell, supercells of some thousands of spins): 22 s on 16 vCPUs (AMD EPYC).", "Together these used 4.8 vCPU-hours."]}}